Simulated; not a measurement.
{"formula": "CdRuO4", "space_group": "P2/c", "property": "magnetic ground state among collinear orders", "method": {"name": "r²SCAN", "program": "dft", "known_error": "On insulators without a U in our tests, it told rightly whether a magnet has a net moment or is an antiferromagnet in 124 of 135, missed measured ordered moments by 0.4 μB on average, and gave an order to 9 of 22 that really have none. Its competing phases and elements may have used any of our builds. Put on one zero, their energies agreed within 0.13 meV per atom in nine of ten, but about one magnetic run in fifty ended in another state."}, "notes": ["The moments are spins alone, and a site's is that within a sphere whose radius is about 0.4 of its atom's shortest bond. That holds only a third to three quarters of a 4d or 5d ion's spin.", "A label such as O1 counts that element's sites, in the structure's order."], "caution": "Some of these results are doubtful; see the notes after them.", "structure": {"cell": {"a": 4.997, "b": 5.704, "c": 5.188, "beta": 93.36}, "sites": [["Cd", "2e", 0, 0.1888, 0.25], ["Ru", "2f", 0.5, 0.6584, 0.25], ["O", "4g", 0.2472, 0.1446, 0.6239], ["O", "4g", 0.3064, 0.3928, 0.061]], "relaxed_in": "r²SCAN", "starting_structure": "a calculated one from the Open Quantum Materials Database"}, "values": {"magnetic_order": "antiferromagnetic", "kind_of_order_is_decided_in_this_method": true, "net_moment_μB_per_formula_unit": 0.0, "site_moments_μB": {"Ru": [0.79, -0.79], "O1": [0.13, -0.13], "O2": [0.07, -0.07]}, "list_of_orders": [{"order": "the ground state's order (spins opposed in half of the Ru–Ru pairs at 3.16 Å, half at 4.68 Å, none at 4.96 Å, half at 5.76 Å and none at 5.78 Å)", "energy_meV_per_magnetic_atom": -25}, {"order": "spins opposed in half of the Ru–Ru pairs at 3.16 Å, half at 4.68 Å, none at 4.96 Å, half at 5.76 Å and all at 5.78 Å", "energy_meV_per_magnetic_atom": -14.9}, {"order": "spins opposed in half of the Ru–Ru pairs at 3.16 Å, half at 4.68 Å, all at 4.96 Å, half at 5.76 Å and none at 5.78 Å", "energy_meV_per_magnetic_atom": -9.6}, {"order": "spins opposed in half of the Ru–Ru pairs at 3.16 Å, half at 4.68 Å, all at 4.96 Å, half at 5.76 Å and all at 5.78 Å", "energy_meV_per_magnetic_atom": -4.9}, {"order": "parallel spins", "energy_meV_per_magnetic_atom": 0}, {"order": "spins opposed in all of the Ru–Ru pairs at 3.16 Å, all at 4.68 Å, none at 4.96 Å, all at 5.76 Å and none at 5.78 Å", "energy_meV_per_magnetic_atom": 5.1}]}, "ground_state": {"method": "r²SCAN", "program": "dft", "energy_above_hull_meV_per_atom": 77}, "notes_on_the_results": {"notes": ["By their coarse meshes of k-points, the list's energies can be several meV off.", "Spins are opposed in half of the Ru–Ru pairs at 3.16 Å. The spins form (001) layers 2.6 Å apart, two up and two down.", "This is the lowest state found from 13 collinear starts. The list's distances and energies, per Ru, are from rougher runs with fewer k-points, on the structure relaxed from parallel spins. With the two compared states relaxed and with the full k-points, this state lies 47 meV per Ru below parallel spins. The list leaves out further states, from −4.2 up.", "In its magnetic order, a distortion strains the crystal by up to 0.4% and shifts atoms by up to 0.03 Å, which is averaged out in the structure that is given. Before that averaging, Ru has 6 O at 1.78 to 2.04 Å.", "Without a U, the gap in r²SCAN of a compound with moments on an open d shell can be several times too narrow.", "The ground state leaves out spin–orbit coupling, which is strong on Ru, and can change or remove the moments, and with them the order and any gap."]}}